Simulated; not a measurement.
{"formula": "V2C", "space_group": "P-3m1", "property": "thermal expansion", "method": {"name": "the quasi-harmonic approximation to first order (Grüneisen's relation), by finite displacements in r²SCAN", "program": "The DFT code for the forces and stresses, with our own scripts for the phonons and their sums", "known_error": "In our test of r²SCAN on 24 metals, mostly elements, the mean coefficient near 300 K was typically 10% from the measured one, and nine in ten were within 27%, while along an axis r²SCAN and PBEsol differed by up to 7 × 10⁻⁶/K in seven metals, and by 17 in a layered one."}, "notes": ["The phonons are frozen waves at 4 special wavevectors, in supercells of up to 12 atoms, with the crystal pulled and pushed by up to 0.8%.", "The modes and the stiffness are kept as at 0 K, so above 300 K a real crystal's coefficient usually rises further than these do.", "The full quasi-harmonic approximation, which lets the crystal soften as it swells and here, as a simplification, takes each frequency as a straight line in the strain, is no surer than the first order.", "In our test, a finer set of wavevectors typically moved the Grüneisen parameter of a group of modes by under 0.1, but by up to 0.4, and its mean frequency by up to 6%.", "The listed modes are at the volume of 0 K, and their Grüneisen parameters are for pressure from all sides. A single mode's is less sure than a group's, above all at a low frequency.", "In a metal the axes are much less sure than their mean.", "Left out are defects, melting and other changes of phase, and any anharmonicity beyond the modes' shift with strain.", "A mean coefficient is over the directions, and at one temperature unless a range is named. The bulk moduli are Reuss's bound. Those at 0 and 300 K are the static lattice's at those temperatures' volumes, so they have only the softening that comes from swelling. The modes are grouped by frequency, and their Grüneisen parameters are weighted by heat capacity. Those, the thermal pressures and any compliances are at the volume of 0 K with zero-point motion, and the mean coefficient is the thermal pressure over three times the modulus there.", "Wavevectors q are in the reciprocal axes of the conventional cell.", "The remaining notes are on the crystal's structure and ground state.", "A real form can lie above another if it is made at high pressure or temperature. DFT can also misrank two forms, as r²SCAN puts rutile above anatase, and hcp Co above bcc."], "caution": "The crystal's structure or ground state is in some doubt; see the notes after the results.", "values": {"mean_linear_expansion_at_300_K_1e-6_per_K": 5.4, "expansion_by_axis_at_300_K_1e-6_per_K": {"a": 5.8, "b": 5.8, "c": 4.5}, "thermal_pressure_by_axis_at_300_K_MPa_per_K": {"a": 3.9, "b": 3.9, "c": 3.4}, "compliances_at_0_K_per_TPa": {"S11 + S12": 1.82, "S13": -0.4, "S33": 2.3}, "mean_linear_expansion_by_temperature_1e-6_per_K": {"100 K": 1.8, "200 K": 4.2, "300 K": 5.4, "400 K": 6.1, "500 K": 6.4, "700 K": 6.9, "1000 K": 7.1, "1300 K": 7.3}, "mean_linear_expansion_from_300_to_1000_K_1e-6_per_K": 6.6, "fully_quasi_harmonic_expansion_at_300_K_1e-6_per_K": 5.5, "electrons_part_of_expansion_1e-6_per_K": 0.1, "mean_gruneisen_parameter_at_300_K": 1.31, "mean_frequency_by_third_of_the_modes_cm-1": {"lowest": 221, "middle": 314, "highest": 670}, "gruneisen_parameter_by_third_of_the_modes": {"lowest": 1.3, "middle": 1.4, "highest": 1.1}, "part_of_mean_expansion_by_third_of_the_modes_1e-6_per_K": {"lowest": 2.2, "middle": 2.1, "highest": 0.9}, "thermal_pressure_at_300_K_MPa_per_K": 3.7, "zero_point_swelling_percent_of_volume": 0.59, "volume_at_300_K_Å3_per_atom": 10.85, "density_at_300_K_g_per_cm3": 5.81, "static_bulk_modulus_GPa": 236, "bulk_modulus_at_0_K_GPa": 231, "bulk_modulus_at_300_K_GPa": 229, "heat_capacity_at_constant_pressure_at_300_K_J_per_K_mol_atoms": 18.6, "specific_heat_at_300_K_J_per_g_K": 0.491, "electrons_part_of_heat_capacity_J_per_K_mol_atoms": 0.3, "calculated_wavevectors": [{"at": "q = (1/4, 0, 0)", "percent_of_zone": 25.0, "modes_as_cm-1_and_gruneisen_parameter": [[146, 1.1], [166, 1.1], [244, 1.41], [250, 1.76], [300, 1.31], [356, 1.37], [645, 1.23], [672, 1.03], [676, 1.12]]}, {"at": "q = (1/4, 0, 1/2)", "percent_of_zone": 25.0, "modes_as_cm-1_and_gruneisen_parameter": [[165, 1.2], [209, 1.29], [247, 1.31], [249, 1.35], [295, 1.77], [337, 1.15], [645, 1.21], [674, 1.03], [681, 1.09]]}, {"at": "q = (1/4, 1/4, 0)", "percent_of_zone": 25.0, "modes_as_cm-1_and_gruneisen_parameter": [[229, 0.99], [252, 1.67], [273, 2.07], [302, 1.03], [313, 1.14], [356, 1.47], [625, 1.21], [686, 1.07], [718, 1.09]]}, {"at": "q = (1/4, 1/4, 1/2)", "percent_of_zone": 25.0, "modes_as_cm-1_and_gruneisen_parameter": [[230, 1.52], [260, 1.43], [262, 1.36], [303, 1.07], [317, 1.55], [360, 1.53], [619, 1.24], [685, 1.11], [713, 1.08]]}]}, "measured": ["Measured: density 5.75 g/cm³ (Mo2C type, x-ray).", "Measured on V2C (α, Pbcn): heat capacity 55.9 J/(mol K) (298.15 K).", "Measured on V2C (phase not stated): heat capacity 58.68 J/(mol K), or 19.56 J/(K·mol of atoms) (300 K).", "Measured on V2C (phase not stated): heat capacity 58.72 J/(mol K) (298 K).", "Measured on V2C (Pbcn): volume 10.99 Å³/atom (diffraction)."], "structure": {"cell": {"a": 2.877, "c": 4.502}, "sites": [["V", "2d", "1/3", "2/3", 0.2543], ["C", "1a", 0, 0, 0]], "relaxed_in": "r²SCAN", "starting_structure": "a calculated one from the Materials Project"}, "ground_state": {"method": "r²SCAN", "program": "dft", "energy_above_hull_meV_per_atom": 12, "magnetic_order": "none"}, "notes_on_the_results": {"notes": ["The wavevectors were chosen by the learned potentials PET-OMAD and PET-MAD, which give 5.2 and 6.5 × 10⁻⁶/K for the mean coefficient at 300 K, on structures that the potentials relaxed and DFT didn't. In our tests such a set typically missed a denser one's mean coefficient by 1%, and one time in ten by 4%, and an axis by three times as much.", "No mode at these wavevectors has a negative Grüneisen parameter.", "In DFT the crystal has no imaginary mode at the wavevectors that were calculated for these numbers, near the volume that zero-point motion gives it. The electrons are smeared by 0.25 eV, which can hide an instability that comes from states near the Fermi level. The crystal is stable throughout the zone in the learned potentials PET-OMAD, PET-MAD and PET-OMat, on structures that the potentials relaxed and DFT didn't.", "A separate calculation of its harmonic spectrum, by frozen waves, found no imaginary mode at its own wavevectors.", "The remaining notes are on the crystal's structure and ground state.", "The crystal lies 12 meV per atom above another structure of this formula, one built by analogy with a form of Nb₂C, in space group Pnma."]}, "run_times": {"this_property": ["The learned potential PET-OMAD, relaxation, and quasi-harmonic phonons in supercells (3-atom unit cell): 42 s on 4 vCPUs (Intel Xeon).", "The learned potential PET-MAD, relaxation, and quasi-harmonic phonons in supercells (3-atom unit cell): 66 s on 4 vCPUs (Intel Xeon).", "The learned potential PET-OMat, relaxation, and quasi-harmonic phonons in supercells (3-atom unit cell): 41 s on 4 vCPUs (Intel Xeon).", "r²SCAN single point, 24 runs: from 7 s (3 atoms, 5,200 k-points) to 47 s (12 atoms, 200 k-points) on 4 vCPUs (AMD EPYC), summing to 10 min.", "r²SCAN single point, 36 runs (12 atoms, 216 k-points): 13 to 20 s each on 16 vCPUs (AMD EPYC), summing to 10 min.", "Together these used 3.5 vCPU-hours."]}}